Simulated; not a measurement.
{"formula": "Cs2Na2IrO4", "space_group": "C2/m", "property": "effective masses", "method": {"name": "r²SCAN without spin–orbit coupling or phonons, as the bare bands' conductivity masses, averaged over each edge's carriers at 300 K", "program": "The DFT code and BoltzTraP2 26.3.1", "known_error": "We have no test on magnets or on bands as narrow as its electrons' and holes', whose masses depend strongly on the functional, and whose real carriers often hop as small polarons."}, "notes": ["A carrier's mass is the harmonic mean over directions.", "The distance to the next band is the least at one k-point, among the states within 0.1 eV of the edge.", "The masses are averaged over magnetic domains.", "Spin–orbit coupling on its heavy atoms can change the masses markedly.", "The moments are held in their order, which a real crystal may have lost at 300 K. Another order, even of nearly the same energy, can halve or double a heavy mass.", "Values are capped at 50 mₑ. A heavier mass is only rough, and the interpolation's noise can make it far too light.", "The remaining notes are on the crystal's structure and ground state.", "With spin–orbit coupling a gap in r²SCAN is usually too narrow, so it needn't be nearer the real one than the gap without.", "The magnetic orders were compared without spin–orbit coupling, which is strong on Ir, and can change which is lowest.", "r²SCAN can choose the wrong magnetic order, or give one to a crystal that really has none."], "caution": "Some of these results are doubtful; see the notes after them.", "structure": {"cell": {"a": 11.974, "b": 5.915, "c": 9.6, "beta": 104.26}, "sites": [["Cs", "4i", 0.1636, 0, 0.3628], ["Cs", "4i", 0.1734, 0, 0.7432], ["Na", "4i", 0.2839, 0, 0.0749], ["Na", "4i", 0.4757, 0, 0.8439], ["Ir", "2a", 0, 0, 0], ["Ir", "2d", 0, 0.5, 0.5], ["O", "4i", 0.3759, 0, 0.5932], ["O", "4i", 0.3947, 0, 0.3128], ["O", "8j", 0.1166, 0.2289, 0.0293]], "relaxed_in": "r²SCAN", "starting_structure": "a calculated one from the Materials Project"}, "values": {"electron_mass_mₑ": "over 50", "electron_masses_by_direction_mₑ": {"at 2° from c": "over 50", "along b": "over 50", "at 2° from the normal to the bc plane": "over 50"}, "electron_density_of_states_mass_mₑ": 19, "effective_density_of_conduction_states_at_300_K_per_cm3": 2.2e+21, "distance_to_the_next_conduction_band_of_its_spin_eV": 0.03, "hole_mass_mₑ": 49, "hole_masses_by_direction_mₑ": {"at 2° from the normal to the bc plane": 34, "at 2° from c": 48, "along b": "over 50"}, "hole_density_of_states_mass_mₑ": 12, "effective_density_of_valence_states_at_300_K_per_cm3": 1e+21, "distance_to_the_next_valence_band_of_its_spin_eV": 0.24}, "ground_state": {"method": "r²SCAN", "program": "dft", "energy_above_hull_meV_per_atom": 4, "magnetic_order": "antiferromagnetic"}, "notes_on_the_results": {"notes": ["Electrons: 96 mₑ at 2° from c, 180 along b and 210 at 2° from the normal to the bc plane, with a harmonic mean of 140. Their density-of-states mass, with all bands and valleys, is 19.5 mₑ. At the edge's own wavevector, the next band of its spin lies 0.05 eV higher. Among the states within 0.1 eV of the edge, that vertical distance falls to about 0.03 eV.", "Holes: 33.6 mₑ at 2° from the normal to the bc plane, 48.5 at 2° from c and 87 along b, with a harmonic mean of 48.5. Their density-of-states mass, with all bands and valleys, is 12.0 mₑ. At the edge's own wavevector, the next band of its spin lies 0.38 eV lower. Among the states within 0.1 eV of the edge, that vertical distance falls to about 0.24 eV.", "The gap of these bands, 0.89 eV, is well under HSE06's, 2.20, so their edges may be other states than the real ones, or have other shapes.", "The magnetic cell is twice as large as the crystal's primitive cell. That folds the bands, so the next band can be the same one, brought from another wavevector.", "The remaining notes are on the crystal's structure and ground state.", "The ground state's band edges weren't searched for again with spin–orbit coupling, so its gap with that may be too wide.", "Without a U, the gap in r²SCAN of a compound with moments on an open d shell can be several times too narrow."]}, "run_times": {"this_property": ["r²SCAN single point with band energies, 4 runs (36 atoms, 72 k-points, spin-polarised): from 51 s (bands at 28 k-points) to 4.7 min (bands at 320 k-points) on 16 vCPUs (AMD EPYC), summing to 10 min.", "BoltzTraP2, band interpolation and Boltzmann transport (36 atoms, 16 bands, 50 irreducible k-points): 4 s on 4 vCPUs (AMD EPYC).", "Together these used 2.7 vCPU-hours."]}}